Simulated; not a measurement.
{"title": "Diffusion of Ta through orthorhombic MoN, by Mo vacancies", "series": ["Guests in orthorhombic MoN, on the Mo site", "Ta in conducting nitrides, on a metal's site"], "method": "Plane-wave PAW DFT in our DFT code, in a neutral periodic cell of the ideal crystal, of fixed size, at 0 K, with no zero-point energy or spin–orbit coupling. The learned potential PET-OMat-S 1.0 proposed starting structures, and gives none of the values. r²SCAN relaxed them with quicker settings: a 2×2×2 k-mesh, a smearing of 0.2 eV, coarser grids, larger cores for a host's late metals, and plane waves that fade out around 390 eV. r²SCAN's energies are single points at those structures, on a 7×7×6 mesh (interpolated from a coarser one) with that cutoff at 510 eV and a search for lower electronic and magnetic states, and are extrapolated from a smearing of 0.1 eV to none. PBEsol, RPBE and optB86b-vdW gave single points on the coarse mesh, with spin only where r²SCAN has moments and with those structures stretched to each one's own lattice, and take r²SCAN's correction for the mesh. Tantalum has 13 valence electrons.", "search": "The potential found 21 forms and tried 106 paths between them. r²SCAN then made 18 relaxations, screened the saddles that could matter by single points, and made 14 climbing-image elastic bands, from bent starts. No saddle's vibrations were calculated. The search allows one vacancy, within 4.8 Å of the guest, and at most one host atom on a wrong site, so it leaves out clusters of vacancies. This is diffusion through the perfect lattice, while in a real film grain boundaries are often much faster.", "definitions": "The migration barrier is the highest saddle of the lowest path found on which the guest can travel without end, over the defect's lowest form. The pair has to travel as a whole, so the vacancy must also get round the guest, or leave it and come back. A binding energy is positive where the two attract. The activation energies are the highest saddle over the lone guest on its site, with and without the cost of making the vacancy, and hold at low temperature while few guests are paired. But where a vacancy costs less than the binding energy, most guests on these sites are paired in equilibrium, so the one with equilibrium vacancies counts from the pair, and equals the migration barrier. Clusters aren't allowed for. A guest that prefers another sort of site has to pay that difference too. A removed host atom goes to a reservoir at either of two limits. Each is where the host meets that pure element (body-centred cubic Mo; N₂ gas) or, if that comes first, where the other element's vacancies cost nothing. Each method has its own limits, which are named as in r²SCAN. These are outer bounds, which ignore antisites, the host's other compounds and any that the guest would form. A relaxation volume is by how much the defect would swell the crystal at a fixed shape (which the bulk modulus also assumes), and directions are on the conventional cell's three axes.", "known_errors": "Against measurements, the main method's activation energies with equilibrium vacancies, taken at a pure element's chemical potential or midway between the two and not at these records' narrower limits, were 51% off on average (2.25 eV, and at worst 101% too high, for Mo in MoSi₂) for 10 cases in TiC, ZrC, NbC, NiAl, MoSi₂, TiSi₂, CoSi₂ and TiN, and 9 were too high. That misses our mark for the values. The other functionals erred alike. The cell's size and the search's limits explain a part. The rest, which wasn't tested, is probably that real samples are off stoichiometry, and diffuse by clusters of defects or along boundaries. So diffusion in a real film may be many decades faster. The barrier wasn't checked apart from the other terms. In tests, a final mesh 1.6 times as dense moved 9 barriers by 0.01 eV on average (0.4% of their size, and 0.03 eV at most), and 21 vacancies' formation energies by 0.03 eV on average (1.4% of their size, and 0.13 eV at most). Cells of twice the size moved 14 barriers by 0.09 eV on average (3.0% of their size, and 0.39 eV at most), and 12 vacancies' formation energies by 0.07 eV on average (2.3% of their size, and 0.29 eV at most). VASP in our DFT code's place moved 7 barriers by 0.01 eV on average (0.3% of their size, and 0.02 eV at most), and 4 vacancies' formation energies by 0.01 eV on average (0.3% of their size, and 0.02 eV at most). The search can miss a lower path or form. Of 53 routes that a test searched again, twice as hard and with other potentials, 4 ended with a saddle or a resting form over 0.1 eV lower, and 2 with one that much higher, by up to 23% of the barrier. Binding energies are less sure in proportion. The denser mesh moved 7 of them by 0.03 eV on average (9% of their size, and 0.06 eV at most), and the larger cells moved 10 by 0.04 eV (10%, and 0.14 eV at most).", "doubts": ["Some of these results are doubtful; see the notes after them."], "host": {"name": "orthorhombic MoN", "structure": "MnP type, a distortion of the NiAs stacking, as a model of the hexagonal δ phase, which is unstable at 0 K in r²SCAN", "space_group": "Pnma (62)", "r²SCAN lattice constants, Å": [5.619, 2.854, 5.016], "r²SCAN bulk modulus, GPa": 355, "supercell": "96 sites, at least 10.24 Å from their images", "formation energy, eV per atom": {"r²SCAN": -0.51, "PBEsol": -0.61, "RPBE": -0.22, "optB86b-vdW": -0.59}, "r²SCAN mean Bader charges, e": {"Mo": 1.48, "N": -1.48}, "r²SCAN chemical potentials, in eV from the pure elements'": {"Mo-rich": {"Mo": 0.0, "N": -1.03}, "N-rich": {"Mo": -1.03, "N": 0.0}}}, "values": {"migration barrier, eV": {"r²SCAN": 2.99, "PBEsol": 3.28, "RPBE": 2.9, "optB86b-vdW": 3.15}, "vacancy's formation energy, eV": {"against pure Mo": {"r²SCAN": 1.04, "PBEsol": 1.07, "RPBE": 0.53, "optB86b-vdW": 1.07}, "Mo-rich": {"r²SCAN": 1.04, "PBEsol": 1.07, "RPBE": 0.53, "optB86b-vdW": 1.07}, "N-rich": {"r²SCAN": 0.01, "PBEsol": 0.0, "RPBE": 0.09, "optB86b-vdW": 0.0}}, "activation energy with equilibrium vacancies, eV": {"Mo-rich": {"r²SCAN": 3.68, "PBEsol": 4.1, "RPBE": 3.15, "optB86b-vdW": 3.96}, "N-rich": {"r²SCAN": 2.99, "PBEsol": 3.28, "RPBE": 2.9, "optB86b-vdW": 3.15}}, "binding energy of the lowest pair, eV": {"r²SCAN": 0.34, "PBEsol": 0.25, "RPBE": 0.28, "optB86b-vdW": 0.26}, "activation energy at a fixed concentration of vacancies, eV": {"r²SCAN": 2.64, "PBEsol": 3.03, "RPBE": 2.62, "optB86b-vdW": 2.88}, "r²SCAN binding energy of a pair 4.04 Å apart, partly with the quicker settings, eV": 0.04, "the path's highest hop that moves the guest": {"in which": "the guest moves 2.5 Å", "its top over the lowest pair, eV": {"r²SCAN": 2.68, "PBEsol": 2.78, "RPBE": 2.49, "optB86b-vdW": 2.68}}, "directions": "That barrier is for travel along [1 0 0] or any equivalent. A vacancy that goes further than 4.8 Å from the guest wasn't tried, and might open more directions at that barrier.", "migration barrier in all three dimensions (an upper bound), eV": {"r²SCAN": 3.0, "PBEsol": 3.36, "RPBE": 2.98, "optB86b-vdW": 3.22}, "agreement": "r²SCAN, PBEsol, RPBE and optB86b-vdW put the migration barrier from 2.90 to 3.28 eV, a spread of 13% of r²SCAN's value."}, "rates": {"about": "Each is log₁₀ of a rate in s⁻¹, as ν exp(−E/kT) with that functional's energy. ν is 4.2 THz, the frequency in a sine-shaped well of the limiting hop's r²SCAN height, length and mass. That leaves out the entropy and the number of equivalent hops, which can add two or more decades, and an error of 0.1 eV is 0.75 decades at 400 °C.", "one pair's passages over the highest saddle": {"100 °C": {"r²SCAN": -27.7, "PBEsol": -31.7, "RPBE": -26.6, "optB86b-vdW": -29.9}, "400 °C": {"r²SCAN": -9.7, "PBEsol": -12.0, "RPBE": -9.1, "optB86b-vdW": -10.9}, "800 °C": {"r²SCAN": -1.4, "PBEsol": -2.8, "RPBE": -1.0, "optB86b-vdW": -2.1}}}, "the lowest form, in r²SCAN": {"form": "The guest is on a site of Mo, 0.07 Å from its centre. Empty site: Mo (2.6 Å from the guest).", "guest's nearest atoms' distances, Å": {"N": [2.09, 2.11, 2.17, 2.19, 2.19, 2.3], "Mo": [2.66]}, "guest's Bader charge, e": 2.18, "guest's Bader volume, Å³": 10.5, "guest's moment, μB": 0.0, "relaxation volume, Å³": -3.5, "atoms around the guest (x y z from it, Å)": "N 1.50 0.05 1.46; N -1.44 -1.43 0.59; N -1.50 1.44 0.63; N 1.29 1.42 -1.06; N 1.32 -1.42 -1.02; N -1.31 0.01 -1.89; Mo 0.01 1.47 2.21; Mo 2.81 0.06 -0.32; Mo -2.81 -0.02 -0.36; Mo 0.00 2.88 -0.06; Mo 0.01 -2.94 -0.07; Mo 0.01 -1.48 -2.84; Mo 0.02 1.49 -2.87; N -1.32 0.05 3.15"}, "the highest saddle, in r²SCAN": {"on a hop in which": "an atom of Mo moves 2.74 Å", "that atom's nearest atoms' distances, Å": {"N": [1.97, 2.0, 2.37, 2.39], "Mo": [2.54]}, "guest's nearest atoms' distances, Å": {"N": [2.08, 2.12, 2.12, 2.2, 2.25, 2.28], "Mo": [2.7]}, "guest's Bader charge, e": 2.11, "guest's Bader volume, Å³": 10.3, "guest's moment, μB": 0.01, "relaxation volume, Å³": -0.2, "atoms around the guest (x y z from it, Å)": "N 1.32 -0.06 1.61; N 0.99 -1.64 -0.91; N 1.37 1.26 -1.02; N -1.59 1.35 0.69; N -1.54 -1.47 0.71; N -1.41 -0.05 -1.79; Mo -0.09 1.43 2.29; Mo -0.09 -1.55 2.30; Mo -0.08 2.78 -0.02; Mo -2.91 -0.09 -0.29; Mo -0.14 -3.02 0.03; Mo -0.06 1.30 -2.78; Mo 2.66 -0.68 -1.45; Mo -0.01 -1.47 -2.79; N 1.41 2.79 1.50"}, "path": {"about": "Energies here are r²SCAN's with the quicker settings, over form A, which is the lowest with the final ones. These hops can be repeated without end, and each round advances the guest by 2.81 Å along [1 0 0] on average.", "forms": {"A": {"energy, eV": 0.0, "form": "The guest is on a site of Mo, 0.07 Å from its centre. Empty site: Mo (2.6 Å from the guest)."}, "B": {"energy, eV": 0.12, "form": "The guest is on a site of Mo, 0.1 Å from its centre. Empty site: Mo (2.8 Å from the guest)."}, "C": {"energy, eV": 2.21, "form": "The guest is on a site of Mo, 0.07 Å from its centre. Empty or shared sites: Mo (2.8 Å from the guest), Mo (4.0 Å from the guest). An atom of Mo (3.1 Å from the guest) lies off the sites, 1.89 Å from an atom of N."}, "D": {"energy, eV": 0.34, "form": "The guest is on a site of Mo, 0.01 Å from its centre. Empty site: Mo (4.0 Å from the guest)."}, "E": {"energy, eV": 0.31, "form": "The guest is on a site of Mo, 0.05 Å from its centre. Empty site: Mo (4.0 Å from the guest)."}, "F": {"energy, eV": 2.3, "form": "The guest is on a site of Mo, 0.04 Å from its centre. Empty or shared sites: Mo (3.1 Å from the guest), Mo (4.0 Å from the guest). An atom of Mo (3.3 Å from the guest) lies off the sites, 1.9 Å from an atom of N."}, "G": {"energy, eV": 0.23, "form": "The guest is on a site of Mo, 0.09 Å from its centre. Empty site: Mo (3.0 Å from the guest)."}, "H": {"energy, eV": 2.3, "form": "The guest is on a site of Mo, 0.06 Å from its centre. Empty or shared sites: Mo (3.1 Å from the guest), Mo (4.1 Å from the guest). An atom of Mo (3.3 Å from the guest) lies off the sites, 1.9 Å from an atom of N."}, "I": {"energy, eV": 0.31, "form": "The guest is on a site of Mo, 0.05 Å from its centre. Empty site: Mo (4.0 Å from the guest)."}, "J": {"energy, eV": 0.37, "form": "The guest is on a site of Mo, 0.16 Å from its centre. Empty site: Mo (2.7 Å from the guest)."}, "K": {"energy, eV": 0.31, "form": "The guest is on a site of Mo, 0.17 Å from its centre. Empty site: Mo (2.7 Å from the guest)."}}, "hops": [{"from": "B", "to": "C", "in which": "an atom of Mo moves 1.3 Å", "top, eV": 2.46}, {"from": "C", "to": "D", "in which": "an atom of Mo moves 1.33 Å", "top, eV": 2.32}, {"from": "D", "to": "E", "in which": "an atom of Mo moves 2.7 Å", "top, eV": 2.94}, {"from": "E", "to": "F", "in which": "an atom of Mo moves 1.36 Å", "top, eV": 2.68}, {"from": "F", "to": "G", "in which": "an atom of Mo moves 1.25 Å", "top, eV": 2.35}, {"from": "G", "to": "H", "in which": "an atom of Mo moves 1.31 Å", "top, eV": 2.63}, {"from": "H", "to": "I", "in which": "an atom of Mo moves 1.3 Å", "top, eV": 2.4}, {"from": "I", "to": "J", "in which": "an atom of Mo moves 2.74 Å", "top, eV": 3.0}, {"from": "J", "to": "K", "in which": "the guest moves 2.5 Å", "top, eV": 2.67}, {"from": "K", "to": "E", "in which": "an atom of Mo moves 2.7 Å", "top, eV": 2.96}, {"from": "E", "to": "D", "in which": "an atom of Mo moves 2.7 Å", "top, eV": 2.94}, {"from": "D", "to": "C", "in which": "an atom of Mo moves 1.33 Å", "top, eV": 2.32}, {"from": "C", "to": "B", "in which": "an atom of Mo moves 1.3 Å", "top, eV": 2.46}]}, "notes_on_the_results": {"doubts": ["With the quicker settings the perfect supercell distorts by itself, and gains 0.07 eV. Its defects may distort it differently, so their energies are uncertain by about that much.", "The search stopped with hops still untried that might give a lower path."]}, "run_times": ["r²SCAN relaxation of the perfect supercell, in our DFT code (96 atoms): 48 s on 16 vCPUs (AMD EPYC).", "r²SCAN single points at the full cutoff, on the fine mesh with a search for lower electronic states, and on the coarse mesh, in our DFT code, 10 runs (95 to 96 atoms): 309 to 682 s each on 16 vCPUs (AMD EPYC, Intel Xeon).", "single points in PBEsol, RPBE, optB86b-vdW, in our DFT code, 4 runs (95 to 96 atoms): 63 to 4,979 s each on 8 vCPUs (AMD EPYC, Intel Xeon).", "relaxations of a reference crystal or molecule in each functional, in our DFT code, 8 runs (1 to 8 atoms): 5 to 66 s each on 8 vCPUs (AMD EPYC).", "a search for forms and paths with the learned potential PET-OMat-S 1.0, which only proposes structures (95 atoms): 1,396 s on 8 vCPUs (AMD EPYC).", "a stretch of the search for the lowest path, which is many r²SCAN relaxations and elastic bands, in our DFT code, 7 runs (95 atoms): 3 to 5,653 s each on 16 vCPUs (AMD EPYC, Intel Xeon).", "a search for single sites' forms with the learned potential PET-OMat-S 1.0, which only proposes structures, 2 runs (95 to 96 atoms): 46 to 493 s each on 4 vCPUs (AMD EPYC, Intel Xeon).", "r²SCAN relaxations of one site, in our DFT code, 2 runs (95 to 96 atoms): 68 to 205 s each on 8 vCPUs (AMD EPYC)."]}